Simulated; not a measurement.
{"formula": "Cu(BF4)F", "space_group": "P4/n", "property": "orbital make-up of the electronic states", "method": {"name": "r²SCAN+U (U = 3 eV on Cu), with Löwdin's projections of the states", "program": "our DFT code", "known_error": "In our tests on eleven compounds of Cr to Ni, VASP's U, which acts on other orbitals than our DFT code's, gave the d states 1 to 9 points more of the valence edge, in one made the lowest empty state another band's, and moved the d states' centre up by up to 0.4 eV and the anion's p down by up to 0.6 in the five where those were compared, while another choice of orbitals often changes a share by 10 to 60% of itself."}, "notes": ["Our DFT code projects the states on free atoms' orbitals, made orthogonal by Löwdin's method, and our own script averages over energy, so counts and shares are approximate.", "A shell's centre is the mean energy of the middle 80% of its filled states, over all its element's atoms, and its marks are the means around their 10% and 90% points. Its count includes its share of the bonds, so a formally empty shell has one too.", "What a shell has below the lowest energy that is counted, as in the 2s bands of N, O and F, is left out, so its count can be short.", "Energies are from the valence-band top, and states are counted down to −12 eV. A shell may have gaps between its marks, so its centre is a mean and needn't be a level. Weight in a distant band can pull a mark far out, and the centre too.", "The U lowers the filled states of the shell that it acts on and raises the empty ones, so these figures depend on its size.", "The shares of the highest filled and the lowest empty state are means over any states that are degenerate with them. Those within 0.3 eV can differ, since a flatter band nearby can outweigh that state.", "The rest of the states lies in shells that aren't named, such as most elements' outer s, or in no orbital, as between the atoms. Most metals' empty p shells aren't projected on, so their neighbours' counts and shares take in part of that weight.", "The remaining notes are on the crystal's structure and ground state.", "In our tests on five chlorides and bromides, the gap in r²SCAN with a U was up to 1.5 eV too narrow. We have tested no fluoride, whose gap may be several eV too narrow.", "r²SCAN+U can choose the wrong magnetic order, or give one to a crystal that really has none."], "caution": "The crystal's structure or ground state is in some doubt; see the notes after the results.", "structure": {"origin_choice": 2, "cell": {"a": 6.358, "c": 3.749}, "sites": [["Cu", "2c", 0.25, 0.25, 0.1995], ["B", "2a", 0.25, 0.75, 0], ["F", "2c", 0.25, 0.25, 0.6999], ["F", "8g", 0.0782, 0.69, 0.7889]], "relaxed_in": "r²SCAN+U (U = 3 eV on Cu)", "starting_structure": "a guess, made by putting other elements into another crystal's structure, and relaxing or resizing it with learned potentials"}, "values": {"filled_shells": {"Cu 3d": {"electrons_per_atom": 9.1, "centre_eV": -2.35, "lower_mark_eV": -4.7, "upper_mark_eV": -0.4}, "B 2p": {"electrons_per_atom": 0.8, "centre_eV": -5.48, "lower_mark_eV": -6.0, "upper_mark_eV": -3.4}, "F 2p": {"electrons_per_atom": 5.6, "centre_eV": -2.92, "lower_mark_eV": -6.1, "upper_mark_eV": -0.8}}, "shares_within_0.3_eV_of_the_valence_band_top_percent": {"Cu 3d": 63, "F 2p": 35, "the rest": 2}, "shares_within_0.3_eV_of_the_conduction_band_bottom_percent": {"Cu 3d": 81, "F 2p": 14, "the rest": 5}, "shares_of_the_highest_filled_state_percent": {"Cu 3d": 60, "F 2p": 38, "the rest": 2}, "shares_of_the_lowest_empty_state_percent": {"Cu 3d": 81, "F 2p": 12, "B 2p": 1, "the rest": 7}}, "ground_state": {"method": "r²SCAN+U", "program": "our DFT code", "energy_above_hull_meV_per_atom": 11, "magnetic_order": "antiferromagnetic"}, "notes_on_the_results": {"notes": ["The remaining notes are on the crystal's structure and ground state.", "The crystal lies 11 meV per atom above another structure of this formula, one from Alexandria in space group C2/c.", "The electrons with a U may settle in several states, and this is the lowest that a search found in this cell."]}, "run_times": {"this_property": ["Our DFT code, r²SCAN+U single point with density of states (28 atoms, 5×5×5 k-mesh, 10×10×10 k-mesh for the density of states, spin-polarised): 2.0 min on 16 vCPUs (AMD EPYC)."]}}